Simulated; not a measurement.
{"formula": "Ba2Sc2O5", "space_group": "P4/mmm", "property": "lattice thermal conductivity", "of": {"temperature_K": 600}, "method": {"name": "the phonons' Boltzmann equation with three-phonon, four-phonon and isotope scattering, and wave-like tunnelling between branches, on forces from r²SCAN", "program": "The DFT code, phono3py 4.13 and FourPhonon 1.3, with our own scripts for the force constants", "known_error": "In our tests near 300 K, some in PBEsol, crystals that were too anharmonic for this method or had imaginary modes came out at 0.3 to 4 times the measured value."}, "notes": ["The crystal is taken as perfectly ordered, and any mixing of its elements on one kind of site, as in a solid solution, would usually lower the conductivity, and greatly if their masses differ widely.", "An element's sites are numbered in the order in which the structure lists them.", "Wavevectors q are in the reciprocal axes of the conventional cell.", "The remaining notes are on the crystal's structure and ground state.", "The gap in r²SCAN is typically 20 to 30% too narrow, by our tests."], "caution": "Some of these results are doubtful; see the notes after them.", "values": {"conductivity_W_per_m_K": null}, "structure": {"cell": {"a": 4.143, "c": 8.227}, "sites": [["Ba", "1a", 0, 0, 0], ["Ba", "1b", 0, 0, 0.5], ["Sc", "2h", 0.5, 0.5, 0.2389], ["O", "1c", 0.5, 0.5, 0], ["O", "4i", 0, 0.5, 0.2791]], "relaxed_in": "r²SCAN", "starting_structure": "a calculated one from the Alexandria database"}, "ground_state": {"method": "r²SCAN", "program": "dft", "energy_above_hull_meV_per_atom": 48, "magnetic_order": "none"}, "notes_on_the_results": {"notes": ["The conductivity isn't settled, since at 600 K the calculated widths of its phonons are on average 11.3% of their frequencies, and we trust this perturbation theory only up to 8%. Without four-phonon scattering, whose calculated rates are unsure once they are so high, the mean width would be 7.0%. The fitted force constants give no imaginary phonon.", "The solution itself came to 1.81 W/(m K), as a mean over directions. That and the figures below may be far off, and count as no values. In our tests, crystals that were too anharmonic mostly came out at 0.4 to 0.9 times their measured conductivities, but CuI at 4 times. The force constants were fitted to the forces in 86 randomly displaced supercells, with Born charges found by perturbation theory with r²SCAN.", "By direction, the solution came to 1.93 W/(m K) in the plane of a and b, and 1.57 along c.", "The heat capacity is 2.51 MJ/(m³ K). In displacements as large as classical thermal motion's, the cubic forces are 21% of the harmonic ones. The strongest bonds set that figure, which says little of a loosely held atom. Over all the modes, most of which carry little heat, the phonons' widths are on average 11.3% of their frequencies, and would be 7.0% without four-phonon scattering. Four-phonon collisions make 26% of the scattering of those that carry the heat.", "Half of the heat is carried by phonons below 109 cm⁻¹, and nine tenths below 422, in a spectrum that reaches 799 and whose widest gap runs from 655 to 735. Half is carried by free paths of over 1.2 nm, in modes that hold 4.4% of the heat capacity. Half is carried by phonons that are faster than 2.9 km/s, and half by those that live longer than 0.51 ps. These medians follow whichever modes still carry the heat, so more scattering can raise them.", "By frequency, in steps of 100 cm⁻¹ from zero, the shares of the heat are 49, 11, 17, 12, 5 and 5%, with 2% above 600. By branch, counted from the lowest at each wavevector, the first 6 carry 8, 20, 17, 2, 1 and 2%, and the other 21 together 49%.", "These are the 8 modes with the largest shares of the heat on this mesh of 1,183 wavevectors, each with its number of equivalent wavevectors, its frequency, speed and lifetime, and their joint share: branch 2 at q = (1/13, 0, 0), ×4, 26 cm⁻¹, 4.0 km/s, 17 ps, 4.2%; branch 3 at q = (1/13, 0, 0), ×4, 35 cm⁻¹, 5.3 km/s, 9.0 ps, 4.0%; branch 2 at q = (1/13, 0, 1/7), ×8, 32 cm⁻¹, 3.6 km/s, 11 ps, 3.6%; branch 3 at q = (1/13, 1/13, 0), ×4, 58 cm⁻¹, 6.1 km/s, 5.3 ps, 2.5%; branch 3 at q = (0, 0, 1/7), ×2, 32 cm⁻¹, 5.4 km/s, 12 ps, 2.5%; branch 3 at q = (1/13, 0, 1/7), ×8, 47 cm⁻¹, 5.0 km/s, 3.5 ps, 2.3%; branch 3 at q = (1/13, 1/13, 1/7), ×8, 64 cm⁻¹, 5.4 km/s, 3.4 ps, 2.3%; branch 1 at q = (1/13, 0, 1/7), ×8, 26 cm⁻¹, 2.7 km/s, 8.9 ps, 1.7%. The modes nearest Γ also stand for the longer waves that the mesh misses, so their shares, and those of the lowest frequencies, depend on the mesh. The four-phonon rates are sampled at random, so the lifetime and share of a mode that is scattered mostly that way can be far off.", "It would be 30% higher without four-phonon scattering, the same with one isotope of each element, and the same by relaxation times, which treat every collision as resisting the flow. Tunnelling between modes gives 33% of it, or 0.60 W/(m K), which is left out of the shares of the heat above. Our own correction for the longest sound waves, which phono3py's mesh samples poorly, gives 7% of the conductivity. In grains of 100 nm, whose walls scatter every phonon, it is 1.67 W/(m K), or 92% as much. That includes 0.60 W/(m K) of tunnelling, which was calculated again with the walls' scattering added to the modes' widths. Of the heat in those grains, tunnelling aside, half is carried below 169 cm⁻¹ and nine tenths below 435, and the lowest three branches carry 39%. With tunnelling, the conductivity within such a grain is 1.79 W/(m K) along a, 1.79 along b and 1.44 along c. Tunnelling isn't calculated again for the mean values without four-phonon scattering and with one isotope of each element, but is held at 0.60 W/(m K).", "By the fitted force constants, the lowest optical mode at Γ is 78 cm⁻¹, moving the atoms mostly along c, with 57% of its kinetic energy on Ba (57% on Ba1), 31% on O (29% on O2) and 12% on Sc; and the lowest mode of the waves that double the cell, at X, is 38 cm⁻¹, moving the atoms mostly along c, with 95% of its kinetic energy on Ba (94% on Ba1). Under 40 cm⁻¹ the fit can be off by tens of cm⁻¹, and can hide a weak instability. A mode can be low because its atoms are heavy, so these shares needn't show which atom is held most loosely.", "At 600 K its phonons are strongly damped. Heat then also shifts their frequencies, which is left out, and can change the value by a third or more.", "A separate calculation of its harmonic spectrum, by frozen waves, found no imaginary mode at its own wavevectors.", "The remaining notes are on the crystal's structure and ground state.", "Another structure of this formula, one from the Materials Project in space group Pbam, lies 29 meV per atom below the crystal."]}, "run_times": {"this_property": ["Drawing of randomly displaced supercells: 1 s on 4 vCPUs (AMD EPYC).", "r²SCAN single point, 76 runs: from 13 s (27 atoms, 12 k-points) to 32 s (45 atoms, 2×2×2 k-mesh) on 4 vCPUs (AMD EPYC), summing to 27 min.", "r²SCAN single point, 14 runs: from 10 s (27 atoms, 36 k-points) to 18 s (45 atoms, 3×3×3 k-mesh) on 16 vCPUs (AMD EPYC), summing to 2.9 min.", "r²SCAN DFPT permittivity and Born charges with their ground state (9 atoms, 100 k-points, further k-points of its own for the field's response): 24 s on 4 vCPUs (AMD EPYC).", "phono3py and FourPhonon, phonon Boltzmann transport with three-phonon scattering and randomly sampled four-phonon processes, after a fit of force constants to given forces (9 atoms, 1,183 three-phonon q-points): 4.0 min on 16 vCPUs (AMD EPYC).", "Together these used 3.7 vCPU-hours."]}}